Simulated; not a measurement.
{"formula": "Bi2Cu2O2SeS", "space_group": "P4mm", "property": "vacancy", "of": {"defect": "Bi vacancy", "site": ["Bi", "1a", 0, 0, 0], "charge": 0}, "method": {"name": "r²SCAN supercell, relaxed in a fixed cell", "program": "dft", "known_error": "In 25 pure metals the vacancy's energy was 0.3 eV from the measured one on average and up to 1.1 eV off, and five vacancies other than O's in compounds with a gap were 0.2 to 1.1 eV too low; no alloy or metallic compound was checked, and of magnetic compounds only two oxides, whose O vacancies were 0.3 and 0.9 eV too high."}, "notes": ["It is in a supercell of 64 atoms that repeats every 11.0 Å.", "In the compound the chemical potential of Bi is at most its element's, and wherever it is lower, the vacancy costs less by as much.", "Only the neutral defect was calculated, though in a crystal with a gap a charged one may cost less.", "An element's sites are numbered in the order in which the structure lists them.", "The values leave out spin–orbit coupling.", "The remaining notes are on the crystal's structure and ground state.", "The ground state's two gaps alone don't show whether spin–orbit coupling has inverted the bands.", "r²SCAN puts Cu's and Ag's filled d levels too high, so such a compound's gap is typically 0.6 to 1.1 eV too narrow, and can close.", "With spin–orbit coupling a gap in r²SCAN is usually too narrow, unless the bands are inverted, so it needn't be nearer the real one than the gap without."], "caution": "Some of these results are doubtful; see the notes after them.", "structure": {"cell": {"a": 3.891, "c": 8.831}, "sites": [["Bi", "1a", 0, 0, 0], ["Bi", "1b", 0.5, 0.5, 0.2859], ["Cu", "2c", 0.5, 0, 0.6604], ["O", "2c", 0.5, 0, 0.1394], ["Se", "1a", 0, 0, 0.4735], ["S", "1b", 0.5, 0.5, 0.8097]], "relaxed_in": "r²SCAN", "starting_structure": "a calculated one from the Open Quantum Materials Database"}, "values": {"formation_energy_with_its_atom_put_in_its_element_eV": 1.15, "the_same_with_no_atom_moved_eV": 3.21, "element_as": "rhombohedral Bi (space group R-3m)", "change_of_net_moment_muB": null}, "ground_state": {"method": "r²SCAN", "program": "dft", "energy_above_hull_meV_per_atom": 0, "magnetic_order": "none"}, "notes_on_the_results": {"notes": ["Of the sites that DFT relaxed, the cheapest is Bi1.", "Relaxing moves the nearest atoms: 4 O by 0.18 Å outwards.", "It has no moment in this cell, where both spins share an odd number of electrons equally, though a lone vacancy would have at least one unpaired. The crystal's gap in r²SCAN is 0.69 eV, and the vacancy leaves 3.0 holes in the valence band or near it. Electrons or holes crowd the band of so small a cell, and an estimate of that, 0.05 eV, has been taken off the energy.", "Many real oxides, nitrides and halides trap a hole on one or two anions beside a cation's vacancy, and a functional without exact exchange tends to spread it. So such a vacancy's empty levels may lie much deeper in the gap, and nothing here shows that it is a shallow acceptor.", "A learned potential (PET-OMat) gave DFT its first guesses, and found no other low minimum by pushing the atoms around this vacancy. Six further starting structures for DFT had a new bond between two of the vacancy's anions, or one anion moved into the empty site. Those gave no clearly lower form. Also relaxed: Bi2, 0.01 eV higher (its largest move is O's 0.17 Å); Bi1 from a starting structure with an anion in the empty site, 4.02 eV higher (its largest move is O's 1.37 Å and its shortest new contact is O–O at 1.45 Å)."]}, "run_times": {"this_property": ["The learned potential PET-OMat, relaxations of a supercell with a vacancy (63 atoms, 2 defect positions): 48 s on 16 vCPUs (AMD EPYC).", "r²SCAN relaxation in a fixed cell, 9 runs (2×2×2 k-mesh): from 27 s (64 atoms, 6 steps) to 1.9 min (63 atoms, 15 steps) on 16 vCPUs, summing to 8.2 min.", "r²SCAN single point, 18 runs (63 atoms): from 24 s to 1.8 min (both of those: 2×2×2 k-mesh, spin-polarised) on 16 vCPUs, summing to 15 min.", "r²SCAN single point, 3 runs: from 18 s (8 atoms, 600 k-points) to 41 s (63 atoms, 2×2×2 k-mesh) on 4 vCPUs, summing to 99 s.", "r²SCAN single point (8 atoms, 64 k-points): 8 s on 4 vCPUs (AMD EPYC).", "Together these used 6.4 vCPU-hours.", "Its runs, timed or not, include those on the perfect crystal, but not any shared ones behind its element's energy."]}}